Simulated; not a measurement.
{"formula": "CrNb3Se6", "space_group": "P1", "property": "electric field gradients and quadrupole couplings", "method": {"name": "r²SCAN", "program": "dft", "known_error": "In our tests on 74 crystals, none a known magnet or with a U, 83 quadrupole couplings lay typically 10% from the measured ones, but small ones can be far off, and in four salts with nearly degenerate d orbitals Fe's Mössbauer splittings were mostly 1.6 to 3 times too large."}, "notes": ["The gradients are for atoms at rest. Vzz is the tensor's principal value of largest size. A coupling is the size of eQVzz/h, for the isotope's tabulated quadrupole moment Q (Stone, IAEA, INDC(NDS)-0833, 2021). A site's number counts its element's sites in the structure's order.", "The gradients are those of the magnetic state, whose order, uneven filling of the orbitals or slight distortion can give a site a gradient or an asymmetry that the structure's symmetry forbids. Where it makes a site's atoms differ, the largest is given. An NQR line leaves out the hyperfine field of that order, which would split it.", "The remaining notes are on the crystal's structure and ground state.", "r²SCAN can choose the wrong magnetic order, or give one to a crystal that really has none."], "caution": "Some of these results are doubtful; see the notes after them.", "values": {"sites": {"Cr": {"Vzz_1e21_V_per_m2": 1.65, "asymmetry": 0.89, "isotope": "53Cr", "quadrupole_coupling_size_MHz": 5.98, "highest_NQR_line_MHz": 3.36}, "Nb1": {"Vzz_1e21_V_per_m2": -3.19, "asymmetry": 0.33, "Vzz_axis": "towards a neighbouring Se", "isotope": "93Nb", "quadrupole_coupling_size_MHz": 24.7, "highest_NQR_line_MHz": 4.08}, "Nb2": {"Vzz_1e21_V_per_m2": -4.67, "asymmetry": 0.95, "Vzz_axis": "towards a neighbouring Se", "isotope": "93Nb", "quadrupole_coupling_size_MHz": 36.2, "highest_NQR_line_MHz": 5.56}, "Nb3": {"Vzz_1e21_V_per_m2": -5.04, "asymmetry": 0.77, "Vzz_axis": "towards a neighbouring Se", "isotope": "93Nb", "quadrupole_coupling_size_MHz": 39.0, "highest_NQR_line_MHz": 6.19}, "Se1": {"Vzz_1e21_V_per_m2": 7.72, "asymmetry": 0.1}, "Se2": {"Vzz_1e21_V_per_m2": 8.72, "asymmetry": 0.28}, "Se3": {"Vzz_1e21_V_per_m2": 8.67, "asymmetry": 0.1}, "Se4": {"Vzz_1e21_V_per_m2": 10.3, "asymmetry": 0.55}, "Se5": {"Vzz_1e21_V_per_m2": -8.34, "asymmetry": 0.67}, "Se6": {"Vzz_1e21_V_per_m2": 8.99, "asymmetry": 0.49}}}, "structure": {"cell": {"a": 6.202, "b": 6.216, "c": 7.168, "alpha": 89.89, "beta": 114.68, "gamma": 119.78}, "sites": [["Cr", "1a", 0, 0, 0], ["Nb", "1a", 0.4028, 0.2355, 0.5018], ["Nb", "1a", 0.663, 0.784, 0.4854], ["Nb", "1a", 0.9504, 0.5011, 0.4935], ["Se", "1a", 0.1778, 0.7688, 0.2535], ["Se", "1a", 0.1783, 0.9328, 0.7471], ["Se", "1a", 0.4914, 0.4192, 0.1976], ["Se", "1a", 0.497, 0.5992, 0.7543], ["Se", "1a", 0.843, 0.2492, 0.7558], ["Se", "1a", 0.8594, 0.0988, 0.2566]], "relaxed_in": "r²SCAN", "starting_structure": "a calculated one from the Alexandria database"}, "ground_state": {"method": "r²SCAN", "program": "dft", "energy_above_hull_meV_per_atom": 80, "magnetic_order": "ferromagnetic"}, "notes_on_the_results": {"notes": ["By Löwdin's projections, Nb1's d orbitals hold 4.15 electrons, and dxy + dx²−y² − (dxz + dyz)/2 − dz² is −0.36, with z along the axis of Vzz; Nb2's d orbitals hold 4.14 electrons, and dxy + dx²−y² − (dxz + dyz)/2 − dz² is −0.41, with z along the axis of Vzz; Nb3's d orbitals hold 4.15 electrons, and dxy + dx²−y² − (dxz + dyz)/2 − dz² is −0.41, with z along the axis of Vzz. These counts move charge from anions to cations, so they compare only between sites with like neighbours, and to about 0.03 electron. A positive imbalance makes Vzz more positive, but uneven p orbitals, which aren't counted, often outweigh it.", "Where the asymmetry is near 1, Vzz's sign and axis say little.", "The remaining notes are on the crystal's structure and ground state.", "The crystal lies 80 meV per atom above another structure of this formula, one from the Materials Project in space group P6_322.", "Calculated moments can open a gap as narrow as this crystal's in one that is really a metal, as r²SCAN's do in TaSe₂, though a real gap may also be wider."]}, "run_times": {"this_property": ["r²SCAN single point with electric field gradients (10 atoms, 224 k-points, spin-polarised): 59 s on 16 vCPUs (AMD EPYC).", "r²SCAN single point (10 atoms, 224 k-points, spin-polarised): 71 s on 16 vCPUs (AMD EPYC).", "Together these used 35 vCPU-minutes."]}}